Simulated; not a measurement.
{"formula": "Ho4PdGa12", "space_group": "Im-3m", "property": "electric field gradients and quadrupole couplings", "method": {"name": "r²SCAN", "program": "our DFT code", "known_error": "In our tests on 74 crystals, 83 quadrupole couplings of various elements lay typically 10% from the measured ones, and within 25% four times in five, though small ones can be far off."}, "notes": ["In our tests on five metals of lanthanides with 4f in the core, each relaxed in both codes, our DFT code's and VASP's gradients at atoms other than the lanthanide and Pt differed by up to a quarter, and small ones and their asymmetries by more.", "The remaining notes are on the crystal's structure and ground state.", "Ho is calculated as trivalent, with its 4f electrons held in the core, so their moment and levels are left out. Its PAW file is pslibrary's, regenerated with an added f projector that was set by agreement with VASP."], "caution": "Some of these results are doubtful; see the notes after them.", "values": {"sites": null}, "structure": {"cell": {"a": 8.531}, "sites": [["Ho", "8c", 0.25, 0.25, 0.25], ["Pd", "2a", 0, 0, 0], ["Ga", "12d", 0.25, 0, 0.5], ["Ga", "12e", 0.2974, 0, 0]], "relaxed_in": "r²SCAN", "starting_structure": "a calculated one from the Materials Project"}, "ground_state": {"method": "r²SCAN", "program": "our DFT code", "energy_above_hull_meV_per_atom": 0, "magnetic_order_without_4f_moments": "none"}, "notes_on_the_results": {"notes": ["The gradients are for atoms at rest. Vzz is the tensor's principal value of largest size, in 10²¹ V/m², and η its asymmetry. C_Q is the size of eQVzz/h, for ⁶⁹Ga, which has spin 3/2 and Q = +171 mb (Stone, IAEA, INDC(NDS)-0833, 2021). A site's number counts its element's sites in the structure's order. None is given as a value, since a gradient at Ga didn't settle.", "At Ga1, Vzz = +6.05 along ⟨100⟩ and η = 0, so ⁶⁹Ga has C_Q = 25.0 MHz and its NQR line at 12.5 MHz.", "The gradient at Ga2 didn't settle, since its Vzz of about +0.35 changes by 0.25 on a coarser mesh of k-points.", "By Löwdin's projections, Ga1's p orbital along the axis of Vzz holds 0.59 electrons, and the two across it 0.74 each on average. These counts move charge from anions to cations, so they compare only between sites with like neighbours, and to about 0.03 electron. In our tests an imbalance of under 0.2 electron followed the gradient poorly.", "Vzz at other sites: Ho +8.48, Pd 0 by symmetry. Vzz at Ho is unsure, since the 4f electrons are frozen as a round shell, which leaves out their own gradient.", "At another element's site that isn't called unsure, a coarser mesh of k-points may change the gradient by up to a quarter, or by 0.04 × 10²¹ V/m² where it is small."]}, "run_times": {"this_property": ["Our DFT code, r²SCAN single point with electric field gradients (17 atoms, 9×9×9 k-mesh): 13 s on 16 vCPUs (AMD EPYC).", "Our DFT code, r²SCAN single point with electric field gradients (17 atoms, 7×7×7 k-mesh): 21 s on 4 vCPUs (AMD EPYC).", "Our DFT code, r²SCAN single point (17 atoms, 7×7×7 k-mesh): 30 s on 4 vCPUs (AMD EPYC).", "Together these used 6.9 vCPU-minutes."]}}